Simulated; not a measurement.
{"formula": "Li2BiSbSe4", "space_group": "P2/m", "property": "Mössbauer parameters", "of": {"nucleus": "121Sb"}, "method": {"name": "r²SCAN", "program": "dft", "known_error": "In our tests its isomer shifts missed 16 measured ones by 0.5 mm/s on average, and its quadrupole couplings missed 83 measured ones of various elements, three of them Sb's, by 10% in the median."}, "notes": ["The parameters are for atoms at rest. Velocities are for the γ ray of 37.13 keV. The coupling is eQVzz, for the ground level's tabulated quadrupole moment Q of −543 mb (Stone, IAEA, INDC(NDS)-0833, 2021).", "The isomer shift is against InSb, from the density at the nucleus by a straight line that is fitted to the measured shifts of 16 sites. In our tests that line put InSb itself at +0.47 mm/s, and not at zero. How well it ranks similar crystals hasn't been tested.", "Spin–orbit coupling is left out, which can move the gradients at and beside Bi and Sb. In our tests it moved some heavy elements' by next to nothing, and Bi's in Bi₂Se₃ by over half.", "The remaining notes are on the crystal's structure and ground state.", "The ground state's two gaps alone don't show whether spin–orbit coupling has inverted the bands.", "Without spin–orbit coupling, the gap in r²SCAN of a compound of Pb, Bi or Po can be far wider than the real one, as it is in PbTe and Bi₂Te₃.", "With spin–orbit coupling a gap in r²SCAN is usually too narrow, unless the bands are inverted, so it needn't be nearer the real one than the gap without."], "values": {"sites": {"Sb": {"isomer_shift_mm_per_s": -8.34, "quadrupole_coupling_mm_per_s": -0.62, "Vzz_1e21_V_per_m2": 1.41, "asymmetry": 0.22, "Vzz_axis": "at 53° to its shortest bond (to Se)"}}}, "structure": {"cell": {"a": 7.001, "b": 4.081, "c": 7.071, "beta": 109.67}, "sites": [["Li", "1a", 0, 0, 0], ["Li", "1f", 0, 0.5, 0.5], ["Bi", "1e", 0.5, 0.5, 0], ["Sb", "1g", 0.5, 0, 0.5], ["Se", "2m", 0.2383, 0, 0.7409], ["Se", "2n", 0.2413, 0.5, 0.2521]], "relaxed_in": "r²SCAN", "starting_structure": "a calculated one from the Alexandria database"}, "ground_state": {"method": "r²SCAN", "program": "dft", "energy_above_hull_meV_per_atom": 11, "magnetic_order": "none"}, "notes_on_the_results": {"notes": ["By Löwdin's projections, Sb's valence shell holds 1.96 s and 2.36 p electrons, of which the p orbital along the axis of Vzz holds 0.77 electrons, and the two across it 0.79 each on average. These counts move charge from anions to cations, so they compare only between sites with like neighbours, and to about 0.03 electron. In our tests an imbalance of under 0.2 electron followed the gradient poorly. In a few test crystals an s electron was worth about −19 mm/s of shift, and a p electron +1."]}, "run_times": {"this_property": ["r²SCAN single point with electric field gradients (8 atoms, 224 k-points): 22 s on 4 vCPUs (Intel Xeon).", "r²SCAN single point (8 atoms, 224 k-points): 31 s on 4 vCPUs (Intel Xeon).", "Together these used 3.5 vCPU-minutes."]}}